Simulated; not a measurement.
{"formula": "Mg2HgZnSe4", "space_group": "I-42m", "property": "point defect", "of": {"defect": "La on Hg's site"}, "method": {"name": "r²SCAN+rVV10 supercell at one k-point, searched from several starting structures in PBEsol, corrected for its size, and set against HSE06's band edges", "program": "VASP 6.6.1, with our DFT code for the band edges and the permittivity, and pydefect 0.10.1 for the correction", "known_error": "Twenty donors' levels were 0.15 eV from measured ones on average, but the seven deeper than 0.1 eV were 0.4 off and the worst 1.4; formation energies were 0.5 eV off for Schottky and Frenkel pairs, nearly all in halides, and a like calculation of neutral oxygen vacancies was 0.8 eV off."}, "notes": ["Charges from +1 to −1 were calculated, in a supercell of 48 atoms whose images lie 11.1 Å apart. There, at one mean-value k-point, away from Γ, VASP relaxed ten defect structures with PBEsol, and then, with r²SCAN+rVV10, the best at each charge that the defect held. A relaxation stops, often at its first step in the second functional, once it is predicted to gain under 4 meV more in the first or 8 meV in the second, and that gain is counted. One that runs out of steps may have up to 50 meV left. The size correction (after Kumagai and Oba) uses a static permittivity of 9.8 to 10.1 by axis.", "Only the nearest neighbours are listed, so longer bonds may be left out.", "The remaining notes are on the crystal's structure and ground state.", "The gap in r²SCAN+rVV10 is typically 20 to 30% too narrow, by our tests.", "With spin–orbit coupling a gap in r²SCAN+rVV10 is usually too narrow, so it needn't be nearer the real one than the gap without."], "caution": "Some of these results are doubtful; see the notes after them.", "structure": {"cell": {"a": 5.936, "c": 11.681}, "sites": [["Mg", "4d", 0, 0.5, 0.25], ["Hg", "2a", 0, 0, 0], ["Zn", "2b", 0, 0, 0.5], ["Se", "8i", 0.2338, 0.2338, 0.3747]], "relaxed_in": "r²SCAN+rVV10", "starting_structure": "a calculated one from the Alexandria database"}, "values": {"stable_charges": null, "transition_levels": null, "formation_energy_with_fermi_level_at_valence_band_top_eV": null, "formation_energy_with_fermi_level_in_mid_gap_eV": null}, "ground_state": {"method": "r²SCAN+rVV10", "program": "our DFT code", "energy_above_hull_meV_per_atom": 29, "magnetic_order": "none"}, "notes_on_the_results": {"notes": ["The band edges are HSE06's, by our DFT code, 2.1 eV apart. Aligned by the mean electrostatic potential, HSE06's valence-band top lies 0.31 eV below r²SCAN+rVV10's, and its conduction-band bottom 0.21 eV above r²SCAN+rVV10's, whose gap is 1.61 eV with the supercell's settings. These values leave out spin–orbit coupling, which narrows the ground state's gap by 0.11 eV. Unless it is said below, a deep level stays put while those edges move, so its depth changes by that edge's shift.", "The defect's levels aren't settled, since at a charge of −1 the whole cell rearranged. Started from the same rearrangement, the perfect supercell gains nothing that matters in PBEsol, so the rearrangement is the defect's own, and reaches too far for this cell.", "The study goes on without counting those runs of the defect, so none of the numbers below is settled. That leaves no calculated state at a charge of −1, though one there may be stable. It may lie far lower, so any formation energy below may be far too high, and any charge beyond those that were calculated is a guess. As the Fermi level rises through the gap, the defect's charge goes from +1 to 0. (+1/0) is shallow: no deeper state of its electron was found, and a hydrogen-like model with a calculated band mass of 0.16 free-electron masses binds it by roughly 0.022 eV.", "At a charge of +1, it has 4 Se at 2.86 Å, where Hg had 4 Se at 2.67 Å.", "Formation energy, not settled: 1.30 eV with the Fermi level in mid-gap (0.23 eV at the valence-band top and 2.34 eV at the conduction-band bottom), under the conditions of growth that favour the defect most, with chemical potentials, counted from the elements at 0 K, of −5.13 eV for La and 0.00 eV for Hg, in equilibrium with elemental Hg, solid HgSe from the Materials Project and solid La₁₀Se₁₉ from the Materials Project. These energies put the crystal 29 meV per atom above its competing phases of other formulas, which is within the functional's error, so it is taken as level with them, which narrows the chemical potentials' range or fixes them.", "At a charge of −1 at least one starting structure didn't settle, or rearranged the whole cell, and is left out. Where La has a partly filled d or f shell, its levels are less sure, since r²SCAN misplaces such a shell.", "These further numbers aren't settled. A state at a charge of −1 isn't counted, since the whole cell rearranged. If it is counted, then by r²SCAN+rVV10's own states, at +1 and −1, the uncounted state at a charge of −1 misses being stable by 0.33 eV."]}, "run_times": {"this_property": ["Our DFT code, r²SCAN single point, 2 runs (8 atoms): 8 s (75 k-points) and 9 s (200 k-points) on 4 vCPUs (Intel Xeon 6975P-C).", "Our DFT code, r²SCAN single point with band energies, 3 runs (8 atoms): from 9 s (75 k-points, bands at 3 k-points) to 15 s (75 k-points, bands at 49 k-points) on 4 vCPUs, summing to 33 s.", "Our DFT code, HSE06 single point (8 atoms, 75 k-points): 30 s on 16 vCPUs (AMD EPYC).", "Our DFT code, r²SCAN DFPT Γ-point phonons, permittivity and Born charges with their ground state (8 atoms, 75 k-points, 7×7×7 k-mesh for the density and further k-points of its own for the field's response): 88 s on 4 vCPUs (AMD EPYC 9R45).", "pydefect, finite-size charge corrections, 18 runs: 2 to 3 s each on 4 vCPUs (AMD EPYC), summing to 44 s.", "Its runs, timed or not, include those on the perfect crystal, and any on an element, but not those behind its hull of competing phases."]}}